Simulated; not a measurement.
{"formula": "Bi3SbTe6", "space_group": "P2_1/m", "property": "one free layer's structure and bands, and the energy to peel it off the crystal", "method": {"name": "r²SCAN+rVV10, with HSE06 for the gap that is marked so", "program": "dft", "known_error": "In our tests its exfoliation energies lay within the wide scatter of measurements for three crystals and 35% under the one measurement for a fourth, the gaps of 11 monolayers were on average a fifth narrower than tunnelling spectra give on a substrate (which itself narrows them), and the ionisation energies of three dichalcogenides were within 0.15 eV of the usual values on a substrate, so that with the narrow gaps their affinities came out 0.4 to 0.6 eV too large, while wide-gap BN's ionisation energy was 1.5 eV too small. Those tests were all without HSE06."}, "notes": ["X lies along the layer's a, and Y along its b.", "Here k is in the reciprocal vectors of the layer's cell.", "The layer's other figures leave out spin–orbit coupling.", "The layer was relaxed with about 14 Å of vacuum between its images, keeping its symmetry, and wasn't tested for distortions or unstable vibrations. Its cell is converged to about 0.3% by its stress, with any steps made between relaxations in fixed cells.", "The space group and the ground state are the bulk crystal's, as are the sizes of the errors in the later notes, though their warnings about the method hold for the layer too.", "The remaining notes are on the crystal's structure and ground state.", "The ground state's band edges weren't searched for again with spin–orbit coupling, so its gap with that may be too wide. The ground state's two gaps alone don't show whether spin–orbit coupling has inverted the bands.", "Without spin–orbit coupling, the gap in r²SCAN+rVV10 of a compound of Pb, Bi or Po can be far wider than the real one, as it is in PbTe and Bi₂Te₃.", "With spin–orbit coupling a gap in r²SCAN+rVV10 is usually too narrow, unless the bands are inverted, so it needn't be nearer the real one than the gap without."], "caution": "Some of these results are doubtful; see the notes after them.", "structure": {"free_layer": {"layer_group_in_its_standard_setting": "p2_1/m11", "cell": {"a": 4.258, "b": 13.232, "gamma": 90.0}, "columns": ["element", "x", "y", "height_Å"], "atoms": [["Bi", 0.25, 0.541, -5.399], ["Bi", 0.75, 0.5116, -1.782], ["Bi", 0.25, 0.1028, -1.27], ["Bi", 0.75, 0.8972, 1.27], ["Bi", 0.25, 0.4884, 1.782], ["Bi", 0.75, 0.459, 5.399], ["Sb", 0.75, 0.8934, -3.94], ["Sb", 0.25, 0.1066, 3.94], ["Te", 0.25, 0.8889, -5.864], ["Te", 0.75, 0.3961, -4.688], ["Te", 0.75, 0.1058, -3.549], ["Te", 0.25, 0.6592, -3.015], ["Te", 0.25, 0.8829, -1.086], ["Te", 0.25, 0.3615, -0.739], ["Te", 0.75, 0.6385, 0.739], ["Te", 0.75, 0.1171, 1.086], ["Te", 0.75, 0.3408, 3.015], ["Te", 0.25, 0.8942, 3.549], ["Te", 0.25, 0.6039, 4.688], ["Te", 0.75, 0.1111, 5.864]], "relaxed_in": "r²SCAN+rVV10"}, "bulk_crystal": {"cell": {"a": 13.019, "b": 4.34, "c": 13.323, "beta": 109.01}, "sites": [["Bi", "2e", 0.0502, 0.25, 0.3321], ["Bi", "2e", 0.424, 0.25, 0.8574], ["Bi", "2e", 0.6513, 0.25, 0.5651], ["Sb", "2e", 0.816, 0.25, 0.0295], ["Te", "2e", 0.0264, 0.25, 0.8834], ["Te", "2e", 0.2411, 0.25, 0.2613], ["Te", "2e", 0.388, 0.25, 0.0692], ["Te", "2e", 0.4337, 0.25, 0.6124], ["Te", "2e", 0.7548, 0.25, 0.2152], ["Te", "2e", 0.8688, 0.25, 0.5078]], "relaxed_in": "r²SCAN+rVV10", "starting_structure": "a calculated one from the Alexandria database"}}, "values": {"exfoliation_energy_meV_per_Å2": 38.5, "exfoliation_energy_meV_per_atom": 111, "exfoliation_energy_without_relaxing_the_layer_meV_per_Å2": 47.4, "layer_band_gap_eV": 0.51, "layer_gap_is_direct": false, "layer_least_direct_gap_eV": 0.65, "layer_valence_top_at": "a point near k = (0.1, 0.06)", "layer_conduction_bottom_at": "Y", "layer_band_gap_hse06_eV": 0.77, "layer_band_gap_with_spin_orbit_eV": 0.21, "layer_ionisation_energy_eV": 4.78, "layer_electron_affinity_eV": 4.27, "layer_magnetic_order": "none", "layer_thickness_between_outermost_nuclei_Å": 11.73, "layer_strain_when_freed_percent": {"least": -1.9, "greatest": -0.7}, "layer_spacing_in_the_crystal_Å": 12.31, "shortest_contact_between_layers_Å": 3.48}, "ground_state": {"method": "r²SCAN+rVV10", "program": "dft", "energy_above_hull_meV_per_atom": 43, "magnetic_order": "none"}, "notes_on_the_results": {"notes": ["The layer changes its shape when it's freed, with atoms moving by up to 1.0 Å.", "Where the edges lie is less sure than the gap, since other valleys may come close.", "In HSE06, by the DFT code, at the same positions and without spin–orbit coupling, the layer's gap is 0.77 eV, indirect by 0.16 eV. The crystal's gap in HSE06 is 0.95 eV.", "In the DFT code's r²SCAN+rVV10, the layer's gap is 0.21 eV with spin–orbit coupling and 0.51 eV without. The gaps alone don't show whether it has inverted the bands. The edges weren't searched for, so the gap with it may be narrower.", "The shortest contact between the crystal's layers is Bi–Te, which may be partly a chemical bond, unlike those in the van der Waals crystals of our tests."]}, "run_times": {"this_property": ["r²SCAN+rVV10 single point, 17 runs (20 atoms): from 12 s (63 k-points) to 34 s (24 k-points, cell with vacuum) on 16 vCPUs, summing to 5.0 min.", "r²SCAN+rVV10 single point (20 atoms, 10 k-points, cell with vacuum): 27 s on 4 vCPUs (AMD EPYC).", "r²SCAN+rVV10 relaxation in a fixed cell, 4 runs (20 atoms, 21 k-points, cell with vacuum): from 29 s (10 steps) to 52 s (11 steps) on 16 vCPUs (AMD EPYC), summing to 2.8 min.", "r²SCAN+rVV10 single point with band energies, 4 runs (20 atoms, cell with vacuum): from 20 s (16 k-points, bands at 25 k-points) to 39 s (16 k-points, bands at 49 k-points) on 16 vCPUs (AMD EPYC), summing to 2.1 min.", "HSE06 single point with band energies, 2 runs (20 atoms): 54 s (18 k-points, bands at 5 k-points) and 58 s (6 k-points, bands at 3 k-points, cell with vacuum) on 32 vCPUs (AMD EPYC).", "r²SCAN+rVV10+SOC single point with band energies (20 atoms, 10 k-points, bands at 13 k-points, cell with vacuum): 1.8 min on 16 vCPUs (AMD EPYC).", "Together these used 4.1 vCPU-hours."]}}